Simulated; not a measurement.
{"formula": "YMn2GeN", "space_group": "Cmcm", "property": "magnetocrystalline anisotropy and orbital moments", "method": {"name": "r²SCAN with spin–orbit coupling, in the projected form, by second variation, summed by tetrahedra, without the spins' canting", "program": "dft", "known_error": "On 20 ferromagnetic metals in our tests, given their measured structures and orders, it had the measured easy direction for 16 and the anisotropy constant within a factor of two for 10, but another order can reverse its sign. r²SCAN has no unique form for spins that can tilt. On 60 random magnets with small cells, in the DFT code but with smearing, older PAW data and coarser k-meshes, the spin–orbit part in its multicollinear form, which we trust less, differed from the projected form's by a median of 21%, and had the other sign for 6."}, "notes": ["In the calculated order, spins are opposed in all of the Mn–Mn pairs at 2.79 Å and in none at 2.93 Å. The real crystal's pattern can be another.", "The anisotropy is for 0 K, and includes the dipolar energy. We haven't tested the orbital moments against measurements.", "The remaining notes are on the crystal's structure and ground state.", "r²SCAN can give a metal moments that are too large, or that the real one lacks, and can choose the wrong order."], "values": {"anisotropy_constant_MJ_per_m3": 0.37, "anisotropy_energy_meV_per_magnetic_atom": 0.087, "easy_axis": "a", "hard_axis": "b", "direction_is_clear_of_the_k_point_error": true, "orbital_moments_μB": {"spins along a": {"Mn": 0.008}, "spins along c": {"Mn": 0.005}}}, "structure": {"cell": {"a": 3.611, "b": 11.327, "c": 7.35}, "sites": [["Y", "4c", 0, 0.4654, 0.25], ["Mn", "8f", 0, 0.1622, 0.0506], ["Ge", "4c", 0, 0.7379, 0.25], ["N", "4a", 0, 0, 0]], "relaxed_in": "r²SCAN", "starting_structure": "a calculated one from the Alexandria database"}, "ground_state": {"method": "r²SCAN", "program": "dft", "energy_above_hull_meV_per_atom": 37, "magnetic_order": "antiferromagnetic"}, "notes_on_the_results": {"notes": ["Spin–orbit coupling is added to the collinear state by second variation. In r²SCAN the spin moments within atomic spheres are Mn ±2.82, Ge ±0.04 μB.", "The easiest direction is a. Spins along c cost 0.087 meV per magnetic atom more, and along b, the hardest, 0.118. The barrier between the first two is K = 0.371 MJ/m³, to within about 0.035 from the k-points and how they are summed.", "In meV per magnetic atom, the energy along c less that along a is made of +0.105 from spin–orbit coupling in second variation with smearing, +0.001 from removing the smearing and −0.019 from the dipolar fields between the atoms (without a sample's shape). Half the change in each element's spin–orbit energy is Y −0.008, Mn +0.102, Ge +0.009, N +0.000. That splits what two elements cause together equally between them, and would add up to the first part if second order were exact.", "Orbital moments are means over a site's atoms, projected on orthogonalised (Löwdin) atomic orbitals, in second variation, and positive where parallel to the atom's spin.", "The dipolar part is summed over the spin density of the run without spin–orbit coupling. It leaves out each atom's field on itself, taking an atom to be all the points that lie nearest to it. With touching spheres as the atoms, it would be −0.008 meV per magnetic atom, in place of −0.019.", "In its projected form, r²SCAN sees the spin density only along the direction that is being tested, so a tilt of the spins away from that direction has no exchange field. Symmetry lets the spins cant when they lie along some of these directions. The projected form leaves out the energy of that canting, which can exceed the whole anisotropy, and reverse its sign.", "The finest k-mesh has 8,100 points. The directions' energies are summed on it by tetrahedra, which have no smearing but converge more slowly with the k-mesh. The density, the spin and orbital moments and the elements' shares have a Gaussian smearing of 0.1 eV. The PAW data and the cutoff, of 561 eV, are the defaults of the DFT code."]}, "run_times": {"this_property": ["r²SCAN single point (10 atoms, 300 k-points, spin-polarised): 76 s on 4 vCPUs (Intel Xeon).", "NumPy and SciPy, dipolar sum over the spin density: 8 s on 4 vCPUs (Intel Xeon).", "r²SCAN single point with force-theorem magnetic anisotropy, continued from the converged state, 2 runs (10 atoms, 300 k-points, spin-polarised): 7.8 min (2,400-point k-mesh for the non-self-consistent bands) and 17 min (8,100-point k-mesh for the non-self-consistent bands) on 4 vCPUs (Intel Xeon).", "Together these used 1.8 vCPU-hours."]}}